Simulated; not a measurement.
{"material": "Eu on InAs(001)", "family": "semiconductors under one contact", "design": {"semiconductor": "InAs", "face": "(001)", "contact": "Eu"}, "name": "Eu on InAs(001)", "semiconductor": "InAs", "semiconductor_face": "(001)", "contact": "Eu", "contact_structure": "bcc", "contact_space_group": "Im-3m", "spin": "parallel moments", "terminating_element": null, "segregated_element": null, "method": "Periodic cells of alternating semiconductor and contact, each with two interfaces and its own orientation of the contact, which takes the strain. The learned potential PET-MAD chose each cell's endings and arrangement. Our DFT code then relaxed all but the semiconductor's middle in r²SCAN (PAW, 480 eV). A barrier joins r²SCAN's Fermi level to the bulk's HSE06 band edges through the electrostatic potential in that middle, with spin–orbit coupling in the valence edge. It and the interface energy are means of the cell's two interfaces. The interface energy is against the bulk semiconductor and the strained contact, whose strain energy is the learned potential's, at the chemical potentials given, which are in the middle of any range that is left free, and against the pure element for any added atoms. That with no reservoir has each cell at the potentials that favour it least, of those that the two crystals allow. A relaxation has settled once its forces are under 0.12 eV/Å and the next step promises under 0.03 eV, or once they are under 0.35 eV/Å and two steps have gained under 0.03 eV.", "check_against_measurements": {"summary": "The calculated electron barriers were compared with 84 published values, for cleanly laid metals and a few silicides on 16 semiconductors, and their difference between two semiconductors under one contact was 0.42 eV off (root mean square), or 0.38 eV without two partly finished cases. Diamond, SiC, GaN and ZnO were then set aside, as their barriers had been 0.6 to 1.2 eV off in separate checks of changing the contact, and on the other eleven it was 0.30 eV off, against 0.58 eV for predicting none, with barriers that were 0.16 eV too low on average, and nearly 0.4 eV on ZnS, ZnTe and CdTe. The difference between two contacts on one III–V crystal was worse than predicting none, and so was that between two nitrides or other such compounds on Si or Ge. On Ge, counting a later comparison, six of the seven contacts that were calculated under 0.35 eV measure 0.49 to 0.60. The ordered alloys, InAs, GaSb, AlSb, AlP, BP, BAs, BeTe, CdSe, the polar faces of CdS, compound contacts on any of these but Si and Ge, hole barriers, interface energies and the effect of changing the face are unchecked.", "properties": {"electron barrier": {"bar": "missed, with an error in a change of 0.42 eV, against a bar of 0.40 and 1.50 for predicting no change, once two partly finished cases are counted", "least_change_taken_as_resolved": "0.45 eV"}}, "failed": {"a barrier's change between two contacts on one III–V crystal": "an error in a change of 0.22 eV, against a bar of 0.40 and 0.17 for predicting no change", "a barrier's change between two nitrides or other such compounds on Si or Ge": "an error in a change of 0.36 eV, against a bar of 0.40 and 0.26 for predicting no change"}}, "notes": ["arsenic's chemical potential is against its layers as r²SCAN relaxed them, which lie much further apart than in grey arsenic", "every interface is clean and at 0 K; the search lets the outer 3 to 4 Å of each crystal mix, which for a reactive metal can take up most or all of the contact, as that may be only 11 Å thick", "the search is short and can miss the lowest arrangement, and the barriers have no image lowering or band bending", "the k-mesh is shifted to leave out the zone's centre, so states at a band's very edge aren't sampled; a negative barrier means that the Fermi level lies in the band, and its size is rough", "VASP supplied the band edges' small steps from the k-mesh to the true extrema, and the spin–orbit shift", "the learned potential was given Sr in place of Eu", "the learned potential has no spin; in r²SCAN the moments were set parallel and no other order was tried, though the real crystal may be antiferromagnetic or nonmagnetic"], "caution": "Some of these results are doubtful; see the notes after them.", "electron_barrier_eV": -0.78, "hole_barrier_eV": 1.03, "hse06_band_gap_eV": 0.25, "interface_energy_J_per_m2": -3.58, "interface_energy_with_no_reservoir_J_per_m2": -3.3, "values_are": "means over the cells", "cells_without_a_result": 0, "barrier_standard_error_eV": 0.14, "barrier_standard_error_is": "from the difference between a cell's two interfaces", "chemical_potentials_against_the_elements_eV": {"In": -0.39, "As": -0.39, "Eu": 0.0}, "cells": [{"contact_face": "(100)", "contact_strains_percent": [-2.9, -2.9], "area_angstrom2": 93.3, "formula": "As46Eu29In39", "electron_barrier_eV": -0.83, "hole_barrier_eV": 1.08, "interface_energy_J_per_m2": -3.64, "k_mesh": [4, 4, 1], "largest_force_eV_per_angstrom": 0.045, "relaxation_settled": true, "thickest_mixed_layer_angstrom": 8.1, "contact_atoms": 29, "contact_atoms_over_3.6_angstrom_from_the_semiconductors": 0, "structure_from_the_learned_potential": {"lattice_angstrom": [[4.319, 8.638, 0.0], [-8.638, 4.319, 0.0], [-0.45, 2.556, 37.715]], "species": ["As", "As", "As", "Eu", "As", "Eu", "Eu", "Eu", "As", "In", "Eu", "Eu", "In", "In", "In", "Eu", "Eu", "Eu", "Eu", "As", "As", "As", "As", "As", "In", "In", "In", "In", "In", "As", "As", "As", "As", "As", "In", "In", "In", "In", "In", "As", "As", "As", "As", "As", "In", "In", "In", "In", "In", "As", "As", "As", "As", "As", "In", "In", "In", "In", "In", "As", "As", "As", "As", "As", "In", "In", "In", "In", "In", "As", "As", "As", "As", "As", "In", "In", "In", "In", "In", "As", "As", "As", "As", "As", "Eu", "Eu", "Eu", "Eu", "In", "In", "In", "In", "As", "Eu", "As", "In", "Eu", "Eu", "Eu", "Eu", "As", "As", "As", "Eu", "Eu", "Eu", "Eu", "Eu", "As", "Eu", "Eu", "Eu", "Eu", "Eu"], "cartesian_positions_angstrom": [[-4.608, 3.564, -18.848], [2.977, 8.008, -17.656], [-7.431, 7.246, -16.526], [-4.797, 4.556, -15.992], [-2.487, 6.921, -16.157], [0.624, 6.05, -15.573], [-0.298, 0.32, -14.964], [-5.977, 7.422, -13.939], [-5.276, 10.333, -13.988], [0.908, 10.551, -14.427], [-2.23, 9.23, -13.885], [-2.248, 4.921, -13.187], [-5.951, 4.26, -12.934], [0.943, 5.331, -12.304], [1.236, 8.163, -12.754], [-4.36, 10.885, -11.09], [-0.015, 2.147, -10.981], [-4.358, 6.433, -10.526], [-4.245, 2.169, -10.855], [-2.188, 8.623, -10.351], [-6.454, 4.278, -10.04], [-2.154, 4.326, -10.087], [-6.46, 8.639, -10.087], [2.199, 8.644, -10.089], [-0.058, 8.41, -8.595], [-0.012, 4.442, -8.474], [-4.139, 8.79, -8.394], [-8.641, 4.371, -8.327], [-4.213, 4.195, -8.211], [-0.009, 10.592, -6.921], [-4.313, 6.525, -6.943], [-4.316, 10.856, -6.856], [0.008, 2.253, -6.919], [-0.006, 6.474, -6.874], [2.16, 6.478, -5.344], [-2.16, 2.16, -5.344], [-2.16, 6.478, -5.344], [-2.16, 10.797, -5.344], [-6.478, 6.478, -5.344], [2.16, 8.638, -3.818], [-2.16, 4.319, -3.818], [-2.16, 8.638, -3.818], [-6.478, 4.319, -3.818], [2.16, 4.319, -3.818], [-4.319, 8.638, -2.29], [0.0, 0.0, -2.29], [0.0, 4.319, -2.29], [0.0, 8.638, -2.29], [-4.319, 4.319, -2.29], [-4.319, 10.797, -0.764], [0.0, 2.16, -0.764], [0.0, 6.478, -0.764], [-4.319, 2.16, -0.764], [-4.319, 6.478, -0.764], [-2.16, 6.478, 0.764], [-2.16, 10.797, 0.764], [-6.478, 6.478, 0.764], [2.16, 6.478, 0.764], [-2.16, 2.16, 0.764], [-2.16, 8.638, 2.29], [-6.478, 4.319, 2.29], [2.16, 4.319, 2.29], [2.16, 8.638, 2.29], [-2.16, 4.319, 2.29], [0.0, 4.319, 3.818], [0.0, 8.638, 3.818], [-4.319, 4.319, 3.818], [-4.319, 8.638, 3.818], [4.319, 8.638, 3.818], [0.0, 6.478, 5.344], [-4.319, 2.16, 5.344], [-4.319, 6.478, 5.344], [-4.319, 10.797, 5.344], [0.0, 2.16, 5.344], [-6.409, 6.475, 6.875], [2.21, 6.5, 6.77], [-2.213, 2.14, 6.779], [-2.225, 6.567, 6.887], [-2.158, 10.792, 6.954], [-2.159, 4.341, 8.554], [2.136, 4.35, 8.508], [2.136, 8.633, 8.354], [-2.089, 8.669, 8.684], [-6.532, 4.325, 8.656], [0.078, 6.509, 9.349], [0.407, 10.456, 10.174], [-0.065, 2.236, 9.337], [-4.596, 11.416, 10.2], [-4.314, 5.222, 9.876], [-4.385, 8.084, 10.051], [0.759, 8.248, 12.733], [1.222, 5.434, 12.491], [-4.113, 4.161, 12.603], [-2.284, 6.744, 12.307], [-1.067, 0.912, 11.88], [-4.506, 9.096, 12.869], [-6.542, 6.094, 12.509], [-1.292, 3.262, 13.7], [-1.417, 10.542, 13.997], [-4.998, 12.098, 14.338], [-7.637, 5.84, 15.422], [-1.297, 4.789, 16.704], [-0.981, 10.458, 17.104], [-3.018, 12.752, 17.722], [-2.108, 1.766, 17.116], [-4.283, 5.23, 15.89], [-6.635, 8.694, 15.514], [0.007, 7.46, 16.334], [-5.678, 11.048, 17.388], [-0.489, 11.572, 20.064], [-7.761, 7.918, 18.789], [-2.085, 5.346, 19.915], [-3.5, 8.949, 18.389], [-5.532, 11.724, 20.478]]}, "structure_relaxed_in_r2scan": {"lattice_angstrom": [[4.319, 8.638, 0.0], [-8.638, 4.319, 0.0], [-0.495, 2.62, 36.982]], "species": ["As", "As", "As", "Eu", "As", "Eu", "Eu", "Eu", "As", "In", "Eu", "Eu", "In", "In", "In", "Eu", "Eu", "Eu", "Eu", "As", "As", "As", "As", "As", "In", "In", "In", "In", "In", "As", "As", "As", "As", "As", "In", "In", "In", "In", "In", "As", "As", "As", "As", "As", "In", "In", "In", "In", "In", "As", "As", "As", "As", "As", "In", "In", "In", "In", "In", "As", "As", "As", "As", "As", "In", "In", "In", "In", "In", "As", "As", "As", "As", "As", "In", "In", "In", "In", "In", "As", "As", "As", "As", "As", "Eu", "Eu", "Eu", "Eu", "In", "In", "In", "In", "As", "Eu", "As", "In", "Eu", "Eu", "Eu", "Eu", "As", "As", "As", "Eu", "Eu", "Eu", "Eu", "Eu", "As", "Eu", "Eu", "Eu", "Eu", "Eu"], "cartesian_positions_angstrom": [[-4.554, 3.683, -18.59], [2.841, 8.018, -17.32], [-7.407, 7.189, -16.264], [-4.798, 4.641, -15.808], [-2.417, 6.798, -15.866], [0.684, 5.99, -15.472], [-0.318, 0.206, -14.737], [-5.953, 7.379, -13.697], [-5.209, 10.217, -13.894], [0.891, 10.626, -14.3], [-2.262, 9.094, -13.672], [-2.269, 4.969, -13.185], [-6.044, 4.206, -12.8], [0.929, 5.424, -12.266], [1.096, 8.262, -12.77], [-4.418, 10.868, -11.048], [-0.084, 2.113, -11.052], [-4.32, 6.432, -10.521], [-4.288, 2.176, -10.819], [-2.207, 8.648, -10.33], [-6.483, 4.303, -10.011], [-2.178, 4.296, -10.127], [-6.48, 8.567, -10.15], [2.187, 8.66, -10.087], [-0.074, 8.414, -8.608], [-0.027, 4.408, -8.524], [-4.198, 8.79, -8.4], [-8.664, 4.389, -8.338], [-4.268, 4.204, -8.232], [-0.007, 10.605, -6.897], [-4.311, 6.527, -6.92], [-4.319, 10.866, -6.836], [0.006, 2.26, -6.887], [-0.004, 6.451, -6.882], [2.16, 6.478, -5.344], [-2.16, 2.16, -5.344], [-2.16, 6.478, -5.344], [-2.16, 10.797, -5.344], [-6.478, 6.478, -5.344], [2.16, 8.638, -3.818], [-2.16, 4.319, -3.818], [-2.16, 8.638, -3.818], [-6.478, 4.319, -3.818], [2.16, 4.319, -3.818], [-4.319, 8.638, -2.29], [0.0, 0.0, -2.29], [0.0, 4.319, -2.29], [0.0, 8.638, -2.29], [-4.319, 4.319, -2.29], [-4.319, 10.797, -0.764], [0.0, 2.16, -0.764], [0.0, 6.478, -0.764], [-4.319, 2.16, -0.764], [-4.319, 6.478, -0.764], [-2.16, 6.478, 0.764], [-2.16, 10.797, 0.764], [-6.478, 6.478, 0.764], [2.16, 6.478, 0.764], [-2.16, 2.16, 0.764], [-2.16, 8.638, 2.29], [-6.478, 4.319, 2.29], [2.16, 4.319, 2.29], [2.16, 8.638, 2.29], [-2.16, 4.319, 2.29], [0.0, 4.319, 3.818], [0.0, 8.638, 3.818], [-4.319, 4.319, 3.818], [-4.319, 8.638, 3.818], [4.319, 8.638, 3.818], [0.0, 6.478, 5.344], [-4.319, 2.16, 5.344], [-4.319, 6.478, 5.344], [-4.319, 10.797, 5.344], [0.0, 2.16, 5.344], [-6.416, 6.479, 6.904], [2.211, 6.483, 6.812], [-2.218, 2.151, 6.821], [-2.211, 6.553, 6.911], [-2.157, 10.788, 6.995], [-2.129, 4.327, 8.556], [2.132, 4.349, 8.537], [2.145, 8.618, 8.396], [-2.043, 8.654, 8.666], [-6.56, 4.335, 8.654], [0.073, 6.479, 9.377], [0.473, 10.402, 10.237], [-0.057, 2.254, 9.332], [-4.605, 11.472, 10.226], [-4.308, 5.18, 9.928], [-4.337, 8.086, 10.089], [0.76, 8.181, 12.675], [1.198, 5.333, 12.403], [-4.113, 4.146, 12.567], [-2.282, 6.719, 12.431], [-1.005, 0.946, 11.804], [-4.47, 9.139, 12.867], [-6.572, 6.097, 12.51], [-1.286, 3.259, 13.592], [-1.414, 10.496, 13.85], [-5.005, 12.161, 14.24], [-7.764, 5.927, 15.278], [-1.281, 4.783, 16.425], [-0.964, 10.589, 16.833], [-3.011, 12.804, 17.499], [-2.162, 1.756, 16.791], [-4.275, 5.134, 15.706], [-6.621, 8.7, 15.421], [0.019, 7.471, 16.191], [-5.673, 11.182, 17.082], [-0.67, 11.634, 19.753], [-7.912, 7.779, 18.493], [-2.174, 5.321, 19.471], [-3.518, 9.089, 18.021], [-5.454, 11.8, 20.092]]}}, {"contact_face": "(100)", "contact_strains_percent": [-2.9, -2.9], "area_angstrom2": 37.3, "formula": "As20Eu13In16", "electron_barrier_eV": -0.73, "hole_barrier_eV": 0.98, "interface_energy_J_per_m2": -3.52, "rough_electron_barriers_at_the_semiconductors_upper_and_lower_faces_from_the_field_in_its_middle_eV": [-0.45, -1.01], "k_mesh": [4, 4, 1], "largest_force_eV_per_angstrom": 0.094, "relaxation_settled": true, "thickest_mixed_layer_angstrom": 6.3, "contact_atoms": 13, "contact_atoms_over_3.6_angstrom_from_the_semiconductors": 1, "structure_from_the_learned_potential": {"lattice_angstrom": [[4.319, 4.319, 0.0], [-4.319, 4.319, 0.0], [0.994, 2.195, 41.727]], "species": ["As", "As", "Eu", "Eu", "Eu", "Eu", "As", "In", "In", "Eu", "As", "As", "In", "In", "As", "As", "In", "In", "As", "As", "In", "In", "As", "As", "In", "In", "As", "As", "In", "In", "As", "As", "In", "In", "As", "As", "In", "In", "Eu", "As", "As", "Eu", "Eu", "Eu", "As", "Eu", "Eu", "Eu", "Eu"], "cartesian_positions_angstrom": [[3.5, 4.314, -17.414], [-0.823, 4.313, -17.408], [1.339, 6.456, -16.837], [1.338, 2.143, -16.728], [3.458, 4.305, -14.111], [-0.861, 4.302, -14.117], [1.309, 2.145, -13.633], [1.385, 6.472, -12.342], [-1.249, 6.463, -11.405], [-0.04, 2.152, -10.826], [-2.207, 4.242, -10.152], [2.12, 4.373, -10.157], [-0.056, 4.385, -8.405], [4.258, 4.242, -8.402], [0.005, 2.154, -6.956], [-0.003, 6.472, -6.883], [-2.16, 2.16, -5.344], [2.16, 2.16, -5.344], [-2.16, 4.319, -3.818], [2.16, 4.319, -3.818], [4.319, 4.319, -2.29], [0.0, 4.319, -2.29], [0.0, 2.16, -0.764], [0.0, 6.478, -0.764], [-2.16, 2.16, 0.764], [2.16, 2.16, 0.764], [-2.16, 4.319, 2.29], [2.16, 4.319, 2.29], [4.319, 4.319, 3.818], [0.0, 4.319, 3.818], [0.0, 2.16, 5.344], [0.0, 6.478, 5.344], [2.188, 6.486, 6.845], [-2.19, 6.487, 6.88], [-2.196, 4.297, 8.432], [2.125, 4.357, 8.434], [-0.058, 5.005, 9.809], [-0.057, 7.963, 9.812], [-1.943, 2.164, 11.722], [0.164, 4.317, 12.369], [-4.158, 4.326, 12.376], [-2.006, 6.479, 12.451], [0.151, 4.353, 15.328], [-4.196, 4.329, 15.336], [-2.037, 6.478, 15.768], [-1.986, 6.564, 18.739], [-1.982, 2.259, 18.751], [0.189, 4.414, 21.903], [-4.168, 4.413, 21.904]]}, "structure_relaxed_in_r2scan": {"lattice_angstrom": [[4.319, 4.319, 0.0], [-4.319, 4.319, 0.0], [1.055, 2.206, 40.51]], "species": ["As", "As", "Eu", "Eu", "Eu", "Eu", "As", "In", "In", "Eu", "As", "As", "In", "In", "As", "As", "In", "In", "As", "As", "In", "In", "As", "As", "In", "In", "As", "As", "In", "In", "As", "As", "In", "In", "As", "As", "In", "In", "Eu", "As", "As", "Eu", "Eu", "Eu", "As", "Eu", "Eu", "Eu", "Eu"], "cartesian_positions_angstrom": [[3.4, 4.313, -17.075], [-0.926, 4.305, -17.076], [1.236, 6.466, -16.606], [1.241, 2.152, -16.581], [3.385, 4.285, -13.971], [-0.938, 4.34, -13.97], [1.207, 2.155, -13.582], [1.371, 6.47, -12.429], [-1.161, 6.475, -11.25], [-0.036, 2.157, -10.812], [-2.209, 4.222, -10.194], [2.11, 4.41, -10.194], [-0.065, 4.415, -8.448], [4.255, 4.22, -8.448], [0.006, 2.158, -6.954], [0.003, 6.477, -6.849], [-2.16, 2.16, -5.344], [2.16, 2.16, -5.344], [-2.16, 4.319, -3.818], [2.16, 4.319, -3.818], [4.319, 4.319, -2.29], [0.0, 4.319, -2.29], [0.0, 2.16, -0.764], [0.0, 6.478, -0.764], [-2.16, 2.16, 0.764], [2.16, 2.16, 0.764], [-2.16, 4.319, 2.29], [2.16, 4.319, 2.29], [4.319, 4.319, 3.818], [0.0, 4.319, 3.818], [0.0, 2.16, 5.344], [0.0, 6.478, 5.344], [2.196, 6.48, 6.882], [-2.192, 6.48, 6.896], [-2.166, 4.308, 8.442], [2.148, 4.334, 8.442], [-0.018, 5.018, 9.828], [-0.018, 7.957, 9.824], [-2.032, 2.177, 12.033], [0.122, 4.29, 12.389], [-4.196, 4.382, 12.381], [-2.029, 6.497, 12.416], [0.11, 4.356, 15.354], [-4.21, 4.33, 15.35], [-2.059, 6.502, 15.493], [-2.035, 6.51, 18.43], [-2.033, 2.194, 18.483], [0.133, 4.355, 21.098], [-4.196, 4.356, 21.099]]}}], "notes_on_the_results": {"notes": ["in cells 1 and 2 the two interfaces together are rich in the semiconductor's anions, as the search could choose among a face's endings and add atoms; a real contact with fewer to draw on could have another barrier", "in cell 1 none of the contact's atoms is clear of the semiconductor's, so the Fermi level is the reacted layer's, which needn't be a metal", "at electron barriers under 0.11 eV the Fermi level is inside r²SCAN's own conduction band, whose electrons may hold the barrier up", "in all of its cells the two crystals have mixed, so the interface isn't abrupt: the barrier there is that of the mixed layer found, and not of the contact's own crystal and face, and the interface energy includes the heat of that reaction, as far as this thin cell and short search let it go", "the search could add or remove atoms at the chemical potentials given, as if from a reservoir, and the interface energy includes what that gained; had the two crystals been their only source, with pure elements left over, the same cells would give −3.30 J/m², or less if those elements reacted in turn", "in cell 1 the thin contact has sheared, changed its structure or lost its order, as most atoms in its middle have left its crystal's sites, and the interface energy includes what that gained", "the learned potential has this contact's own cell up to 8% from r²SCAN's, so its choice of cells, and the strain energy that the interface energy rests on, are less sure"]}, "run_times": ["structure search with the learned potential PET-MAD, 4 runs (49 to 121 atoms): 274 to 824 s each on 16 vCPUs (AMD EPYC, Intel Xeon).", "r²SCAN relaxation in our DFT code, 2 runs (49 to 114 atoms): 198 to 603 s each on 16 vCPUs (AMD EPYC).", "r²SCAN single point in our DFT code (114 atoms): 2,152 s on 60 vCPUs (AMD EPYC).", "r²SCAN single point in our DFT code (49 atoms): 121 s on 16 vCPUs (AMD EPYC)."]}